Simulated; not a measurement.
{"formula": "Na2CuSe2", "space_group": "Cmc2_1", "property": "Bader charges", "method": {"name": "r²SCAN, with Bader's analysis of the density", "program": "our DFT code", "known_error": "In our tests on over 100 crystals, our DFT code's and VASP's mean charges of an element differed by 0.01 e in the median, and by about 0.3 e at most, in perchlorates, where our DFT code's match a calculation with all the electrons."}, "notes": ["A Bader charge is not an oxidation state: in a salt it's usually smaller, and in an alloy it also counts how the atoms share the space.", "Our own script averages the atoms' charges, and gives any maximum of the density on a bond between two like atoms of a non-metal or metalloid to those atoms.", "Electrons between the atoms, as in an electride, count as an atom's unless the density has a maximum there."], "values": {"mean_charges_e": {"Na": 0.85, "Cu": 0.41, "Se": -1.05}, "mean_basin_volumes_Å3": {"Na": 9.7, "Cu": 15.1, "Se": 38.4}}, "structure": {"cell": {"a": 4.079, "b": 15.407, "c": 7.074}, "sites": [["Na", "4a", 0, 0.0375, 0], ["Na", "4a", 0, 0.2042, 0.3119], ["Cu", "4a", 0, 0.4121, 0.138], ["Se", "4a", 0, 0.1638, 0.7098], ["Se", "4a", 0, 0.4424, 0.7953]], "relaxed_in": "r²SCAN", "starting_structure": "a calculated one from the Alexandria database"}, "ground_state": {"method": "r²SCAN", "program": "our DFT code", "energy_above_hull_meV_per_atom": 56, "magnetic_order": "none"}, "run_times": {"this_property": ["Our DFT code, r²SCAN single point with Bader charges (10 atoms, 384 k-points, spin-polarised): 2.1 min on 16 vCPUs (Intel Xeon)."]}}